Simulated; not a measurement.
{"formula": "Mo2Se3S", "space_group": "P-6m2", "property": "band gap", "method": {"name": "HSE06, without phonons or spin–orbit coupling, but for the values that name the coupling", "program": "dft"}, "structure": {"cell": {"a": 3.27, "c": 25.868}, "sites": [["Mo", "1a", 0, 0, 0], ["Mo", "1b", 0, 0, 0.5], ["Mo", "2h", "1/3", "2/3", 0.2456], ["Se", "2g", 0, 0, 0.1811], ["Se", "2g", 0, 0, 0.3102], ["Se", "2h", "1/3", "2/3", 0.4355], ["S", "2h", "1/3", "2/3", 0.059]], "relaxed_in": "r²SCAN+rVV10", "starting_structure": "a calculated one from the Alexandria database"}, "values": {"band_gap_eV": 0.73, "gap_type": "indirect", "valence_top_at": "Γ", "conduction_bottom_at": "K", "least_direct_gap_eV": 0.91, "least_direct_gap_at": "K", "band_gap_with_spin_orbit_eV": 0.72}, "ground_state": {"method": "r²SCAN+rVV10", "program": "dft", "energy_above_hull_meV_per_atom": 9, "band_gap_eV": 0.44, "magnetic_order": "none"}, "notes_on_the_results": {"notes": ["The gap with spin–orbit coupling is HSE06's, less the 0.01 eV that the coupling takes from the gap in r²SCAN on this structure.", "The remaining notes are on the crystal's structure and ground state.", "The crystal's relaxation began in space group P3m1 with 12 atoms in the primitive cell, and ended within 0.03 Å of the higher symmetry of space group P-6m2."], "on_the_method": {"known_error": "In our tests on 27 semiconductors to which it gave under 1 eV, HSE06 missed the measured gap by 0.2 eV on average."}}, "run_times": {"this_property": ["HSE06 single point with band energies (12 atoms, 128 k-points, bands at 2 k-points): 97 s on 16 vCPUs (AMD EPYC).", "HSE06 single point (12 atoms, 128 k-points): 73 s on 16 vCPUs (AMD EPYC).", "r²SCAN single point, 2 runs (12 atoms): 7 s (49 k-points) and 17 s (288 k-points) on 4 vCPUs (AMD EPYC).", "r²SCAN single point with band energies (12 atoms, 200 k-points, bands at 79 k-points): 16 s on 16 vCPUs (AMD EPYC).", "r²SCAN single point with band energies (12 atoms, 200 k-points, bands at 27 k-points): 21 s on 4 vCPUs (AMD EPYC).", "r²SCAN+SOC single point with band energies (12 atoms, 128 k-points, with a search for the band edges over many further k-points): 40 s on 16 vCPUs (AMD EPYC).", "Together these used 63 vCPU-minutes.", "Of these, the runs added for a study of the band edges with spin–orbit coupling (methods run: r²SCAN, r²SCAN+SOC) used 18 vCPU-minutes.", "A calculation may also rest on runs that weren't added for it."]}}